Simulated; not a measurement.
{"formula": "TlCuPO4", "space_group": "C2/c", "property": "orbital make-up of the electronic states", "method": {"name": "r²SCAN+U (U = 3 eV on Cu), with Löwdin's projections of the states", "program": "our DFT code", "known_error": "In our tests on eleven compounds of Cr to Ni, VASP's U, which acts on other orbitals than our DFT code's, gave the d states 1 to 9 points more of the valence edge, in one made the lowest empty state another band's, and moved the d states' centre up by up to 0.4 eV and the anion's p down by up to 0.6 in the five where those were compared, while another choice of orbitals often changes a share by 10 to 60% of itself."}, "notes": ["Our DFT code projects the states on free atoms' orbitals, made orthogonal by Löwdin's method, and our own script averages over energy, so counts and shares are approximate.", "A shell's centre is the mean energy of the middle 80% of its filled states, over all its element's atoms, and its marks are the means around their 10% and 90% points. Its count includes its share of the bonds, so a formally empty shell has one too.", "What a shell has below the lowest energy that is counted, as in the 2s bands of N, O and F, is left out, so its count can be short.", "Energies are from the valence-band top, and states are counted down to −12 eV, or −17 for Tl 6s. A shell may have gaps between its marks, so its centre is a mean and needn't be a level. Weight in a distant band can pull a mark far out, and the centre too.", "The U lowers the filled states of the shell that it acts on and raises the empty ones, so these figures depend on its size.", "The shares of the highest filled and the lowest empty state are means over any states that are degenerate with them. Those within 0.3 eV can differ, since a flatter band nearby can outweigh that state.", "The rest of the states lies in shells that aren't named, such as most elements' outer s, or in no orbital, as between the atoms. Most metals' empty p shells aren't projected on, so their neighbours' counts and shares take in part of that weight.", "These states are calculated without spin–orbit coupling, which would split Tl 6p.", "The remaining notes are on the crystal's structure and ground state.", "In our tests on ten oxides and oxychlorides of divalent Cu, the gap in r²SCAN with a U missed measured ones by 0.4 eV on average, and was from 1.0 too narrow to 0.4 too wide.", "r²SCAN+U can choose the wrong magnetic order, or give one to a crystal that really has none.", "Where Cu is beyond divalent, the gap and the moments can be false: r²SCAN with a U gave both to LaCuO₃, whose films are paramagnetic metals (Wang et al., arXiv:2504.07369, 2025)."], "caution": "The crystal's structure or ground state is in some doubt; see the notes after the results.", "values": {"filled_shells": {"Tl 6s": {"electrons_per_atom": 1.8, "centre_eV": -2.5, "lower_mark_eV": -5.1, "upper_mark_eV": -0.3}, "Tl 6p": {"electrons_per_atom": 0.6, "centre_eV": -2.89, "lower_mark_eV": -6.0, "upper_mark_eV": -0.7}, "Cu 3d": {"electrons_per_atom": 9.2, "centre_eV": -3.71, "lower_mark_eV": -6.0, "upper_mark_eV": -2.0}, "P 3p": {"electrons_per_atom": 1.1, "centre_eV": -5.46, "lower_mark_eV": -7.0, "upper_mark_eV": -2.6}, "O 2p": {"electrons_per_atom": 5.0, "centre_eV": -3.33, "lower_mark_eV": -7.0, "upper_mark_eV": -0.9}}, "shares_within_0.3_eV_of_the_valence_band_top_percent": {"O 2p": 59, "Tl 6s": 28, "Cu 3d": 5, "Tl 6p": 4, "P 3p": 1, "the rest": 3}, "shares_within_0.3_eV_of_the_conduction_band_bottom_percent": {"Cu 3d": 65, "O 2p": 28, "P 3p": 1, "Tl 6p": 1, "the rest": 6}, "shares_of_the_highest_filled_state_percent": {"O 2p": 59, "Tl 6s": 28, "Cu 3d": 5, "Tl 6p": 4, "the rest": 3}, "shares_of_the_lowest_empty_state_percent": {"Cu 3d": 65, "O 2p": 27, "P 3p": 1, "Tl 6p": 1, "the rest": 6}}, "structure": {"cell": {"a": 6.736, "b": 6.96, "c": 17.918, "beta": 93.41}, "sites": [["Tl", "8f", 0.0078, 0.2054, 0.4381], ["Cu", "8f", 0.2484, 0.0771, 0.7494], ["P", "8f", 0.0317, 0.3275, 0.8539], ["O", "8f", 0.0913, 0.1429, 0.6603], ["O", "8f", 0.0919, 0.4875, 0.1618], ["O", "8f", 0.1258, 0.333, 0.9325], ["O", "8f", 0.1994, 0.3268, 0.7951]], "relaxed_in": "r²SCAN+U (U = 3 eV on Cu)", "starting_structure": "a calculated one from the Materials Project"}, "ground_state": {"method": "r²SCAN+U", "program": "our DFT code", "energy_above_hull_meV_per_atom": 0, "magnetic_order": "antiferromagnetic"}, "notes_on_the_results": {"notes": ["The remaining notes are on the crystal's structure and ground state.", "The electrons with a U may settle in several states, and this is the lowest that a search found in this cell."]}, "run_times": {"this_property": ["Our DFT code, r²SCAN+U single point with density of states (28 atoms, 75 k-points, 576-point k-mesh for the density of states, spin-polarised): 10 min on 16 vCPUs (AMD EPYC)."]}}